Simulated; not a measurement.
{"formula": "YRuGa4", "space_group": "P2_1/m", "property": "plasma frequency and Fermi velocity", "method": {"name": "r²SCAN", "program": "The DFT code and BoltzTraP2 26.3.1", "known_error": "In our tests on 28 metals, its plasma frequencies missed the measured ones by 13% in the median and were mostly too high, most of all in the magnets Fe and FeSn, at 1.7 and 2.6 times the measured."}, "notes": ["BoltzTraP2 interpolated the bands from 2052 irreducible k-points. The sums over the Fermi surface are at 300 K, without spin–orbit coupling. The plasma frequency is Drude's, unscreened. All electrons are taken to have one mean free path λ, which isn't calculated. Correlations that make electrons heavier are left out."], "values": {"plasma_frequency_eV": 3.53, "rms_fermi_velocity_1e5_m_per_s": 4.87, "resistivity_times_mean_free_path_1e-16_ohm_m2": 20.9, "lowest_plasma_frequency_eV": 2.93, "highest_plasma_frequency_eV": 4.26, "resistivity_times_mean_free_path_along_best_axis_1e-16_ohm_m2": 14.1, "resistivity_times_mean_free_path_along_worst_axis_1e-16_ohm_m2": 29.9}, "structure": {"cell": {"a": 4.228, "b": 6.272, "c": 8.15, "beta": 101.66}, "sites": [["Y", "2e", 0.4091, 0.25, 0.7695], ["Ru", "2e", 0.6667, 0.25, 0.444], ["Ga", "2a", 0, 0, 0], ["Ga", "2e", 0.5527, 0.25, 0.1372], ["Ga", "4f", 0.1338, 0.0463, 0.3603]], "relaxed_in": "r²SCAN", "starting_structure": "a calculated one from the Alexandria database"}, "ground_state": {"method": "r²SCAN", "program": "dft", "energy_above_hull_meV_per_atom": 92, "magnetic_order": "none"}, "notes_on_the_results": {"notes": ["The plasma frequency is 4.26 eV along a, 3.27 along b and 2.93 normal to the ab plane, with a root mean square of 3.53. On their own k-mesh, these sums have 0.35 states per eV and atom at the Fermi level.", "The resistivity times λ is 14.1 × 10⁻¹⁶ Ω m² at 3° from a, 25.7 along b and 29.9 at 3° from the normal to the ab plane, with a harmonic mean of 20.9."]}, "run_times": {"this_property": ["r²SCAN single point with band energies, 8 runs (12 atoms, 216 k-points): from 9 s (bands at 109 k-points) to 56 s (bands at 1,026 k-points) on 16 vCPUs, summing to 4.3 min.", "BoltzTraP2, band interpolation and Boltzmann transport, 4 runs (12 atoms): from 3 s (6 bands, 109 irreducible k-points) to 22 s (7 bands, 2,052 irreducible k-points) on 4 vCPUs (AMD EPYC), summing to 35 s.", "Together these used 71 vCPU-minutes."]}}